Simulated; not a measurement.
{"formula": "Cu4Au5Zn", "space_group": "P4/mmm", "property": "orbital make-up of the electronic states", "method": {"name": "r²SCAN, with Löwdin's projections of the states", "program": "our DFT code", "known_error": "In our tests on 61 crystals, our DFT code and VASP agreed within 0.05 eV on a centre and 1 point on a share nine times in ten, but another choice of orbitals often changes a share by 10 to 60% of itself, and typically moves a centre by 0.1 eV, or by 0.3 for an early metal's d and 0.7 for a metal's p."}, "notes": ["Our DFT code projects the states on free atoms' orbitals, made orthogonal by Löwdin's method, and our own script averages over energy, so counts and shares are approximate.", "A shell's centre is the mean energy of the middle 80% of its filled states, over all its element's atoms, and its marks are the means around their 10% and 90% points. Its count includes its share of the bonds, so a formally empty shell has one too.", "In our tests against measurement (in arXiv:1505.05245 and arXiv:2007.11150), r²SCAN put the d states of Zn and Cd 1.6 to 3.2 eV too high.", "Energies are from the Fermi level, and states are counted down to −12 eV, or −17 for Zn 3d. A shell may have gaps between its marks, so its centre is a mean and needn't be a level. Weight in a distant band can pull a mark far out, and the centre too.", "Densities of states are of both spins, and are converged to about 5%, except beside narrow peaks and in dips. Those at the Fermi level are averaged over about 0.1 eV, so beside a steep edge they take in its tail.", "These states are calculated without spin–orbit coupling, which would split Au 5d."], "caution": "Some of these results are doubtful; see the notes after them.", "structure": {"cell": {"a": 2.942, "c": 17.019}, "sites": [["Cu", "2g", 0, 0, 0.0988], ["Cu", "2g", 0, 0, 0.296], ["Au", "1c", 0.5, 0.5, 0], ["Au", "2h", 0.5, 0.5, 0.1976], ["Au", "2h", 0.5, 0.5, 0.3966], ["Zn", "1b", 0, 0, 0.5]], "relaxed_in": "r²SCAN", "starting_structure": "a calculated one from the Alexandria database"}, "values": {"filled_shells": {"Cu 3d": {"electrons_per_atom": 9.8, "centre_eV": -2.54, "lower_mark_eV": -4.6, "upper_mark_eV": -1.8}, "Au 5d": {"electrons_per_atom": 9.8, "centre_eV": -4.9, "lower_mark_eV": -6.5, "upper_mark_eV": -2.5}, "Zn 3d": {"electrons_per_atom": 10.0, "centre_eV": -7.9, "lower_mark_eV": -8.3, "upper_mark_eV": -6.7}}, "states_at_the_fermi_level_per_eV_per_atom": 0.28, "mean_states_per_eV_per_atom_in_ranges_from_the_fermi_level": {"−1.5 to 0 eV": 0.31, "−0.3 to 0 eV": 0.29, "0 to 0.3 eV": 0.27, "0 to 1.5 eV": 0.25}, "shares_at_the_fermi_level_percent": {"Cu 3d": 15, "Au 5d": 14, "the rest": 71}, "states_at_the_fermi_level_per_eV_per_atom_of_its_element": {"Cu 3d": 0.1, "Au 5d": 0.08, "Zn 3d": 0.006}}, "ground_state": {"method": "r²SCAN", "program": "our DFT code", "energy_above_hull_meV_per_atom": 7, "magnetic_order": "none"}, "notes_on_the_results": {"notes": ["Within 1.5 eV of the Fermi level the density of states, per eV and atom and averaged over about 0.1 eV, is highest (0.53) at the lower end of that range. Within 1.5 eV of the Fermi level it is lowest (0.23) at +1.40 eV.", "The rest of the states lies in shells that aren't named, such as most elements' outer s, or in no orbital, as between the atoms. At the Fermi level it is so large that the named shells are a poor description. Most metals' empty p shells aren't projected on, so their neighbours' counts and shares take in part of that weight."]}, "run_times": {"this_property": ["Our DFT code, r²SCAN single point with density of states (10 atoms, 432 k-points, 1,936-point k-mesh for the density of states): 26 s on 16 vCPUs (AMD EPYC)."]}}